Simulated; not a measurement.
{"formula": "Cu6Hg3As4S12", "space_group": "R3", "property": "point defect", "of": {"defect": "N on S's site", "site": ["S", "9b", 0.11, 0.3448, 0.7197]}, "method": {"name": "r²SCAN supercell at one k-point, searched from several starting structures in PBEsol, corrected for its size, and set against HSE06's band edges", "program": "VASP 6.6.1, with our DFT code for the band edges and the permittivity, and pydefect 0.10.1 for the correction", "known_error": "Twenty-four acceptors' levels were 0.26 eV from measured ones on average, and mostly too deep; formation energies were 0.5 eV off for Schottky and Frenkel pairs, nearly all in halides, and a like calculation of neutral oxygen vacancies was 0.8 eV off."}, "notes": ["N₂ is taken as no richer than at 1000 K and 1 bar, and all else is at 0 K.", "Only the nearest neighbours are listed, so longer bonds may be left out.", "The remaining notes are on the crystal's structure and ground state.", "r²SCAN puts Cu's and Ag's filled d levels too high, so such a compound's gap is typically 0.6 to 1.1 eV too narrow, and can close."], "values": {"host_band_gap_eV": 1.25, "stable_charges": [0, -1], "transition_levels": [{"charges": "0/-1", "above_valence_band_eV": 0.04, "below_conduction_band_eV": 1.21, "kind": "shallow acceptor"}], "formation_energy_with_fermi_level_at_valence_band_top_eV": {"+1": 3.75, "0": 3.04, "-1": 3.08}, "formation_energy_with_fermi_level_in_mid_gap_eV": 2.45, "growth_for_these_energies": {"favours_the_defect": "most", "chemical_potentials_from_elements_at_0_K_eV": {"N": -1.03, "S": -0.34}, "in_equilibrium_with": ["the phases into which the crystal would decompose, in its place", "elemental As", "N₂ gas at 1000 K and 1 bar", "solid As₄S₄ from the Materials Project"]}}, "structure": {"cell": {"a": 13.78, "c": 9.332}, "sites": [["Cu", "9b", 0.0347, 0.5964, 0], ["Cu", "9b", 0.0515, 0.1551, 0.6728], ["Hg", "9b", 0.109, 0.3638, 0.9971], ["As", "3a", 0, 0, 0.3093], ["As", "9b", 0.1698, 0.1164, 0.9906], ["S", "9b", 0.0386, 0.6099, 0.754], ["S", "9b", 0.0588, 0.1665, 0.4266], ["S", "9b", 0.11, 0.3448, 0.7197], ["S", "9b", 0.1933, 0.1295, 0.7486]], "relaxed_in": "r²SCAN", "starting_structure": "a measured one from the Crystallography Open Database"}, "ground_state": {"method": "r²SCAN", "program": "our DFT code", "energy_above_hull_meV_per_atom": 29, "magnetic_order": "none"}, "notes_on_the_results": {"notes": ["Charges from +1 to −1 were calculated, in a supercell of 50 atoms whose images lie 10.1 Å apart. There, at one mean-value k-point, away from Γ, VASP relaxed twelve defect structures with PBEsol, and then, with r²SCAN, the best at each charge that the defect held. A relaxation stops, often at its first step in the second functional, once it is predicted to gain under 4 meV more in the first or 8 meV in the second, and that gain is counted. One that runs out of steps may have up to 50 meV left. The size correction (after Kumagai and Oba) uses a static permittivity of 15.3 to 15.5 by axis, from our DFT code's perturbation theory with r²SCAN. That functional gives this crystal a direct gap of only 0.53 eV, so the permittivity is a rough one, from a coarse k-mesh that avoids the points of high symmetry. Of three sites it is on the one that is lowest at a charge of −1, by 0.16 and 0.18 eV in PBEsol. Its other charges were started only there, and on another site its levels may differ. Of the four sites that S has, only three were calculated.", "Aligned by the mean electrostatic potential, HSE06's valence-band top lies 0.53 eV below r²SCAN's, and its conduction-band bottom 0.17 eV above r²SCAN's, whose gap is 0.54 eV with the supercell's settings. These values leave out spin–orbit coupling, which hardly changes the ground state's gap. Unless it is said below, a deep level stays put while those edges move, so its depth changes by that edge's shift.", "The level (0/−1) is shallow: no deeper state of its hole was found by a search that began in PBEsol, and a hydrogen-like model with a calculated band mass of 0.72 free-electron masses binds it by roughly 0.041 eV. No positive state was found to be stable in the gap (though the crossing (+1/−1) lies only 0.33 eV inside the valence band).", "At a charge of −1, it has 1 As at 1.83 Å, 1 Cu at 2.02 Å and 2 Hg at 2.28 Å, where S had 1 As at 2.30 Å, 1 Cu at 2.36 Å and 2 Hg at 2.59 Å.", "At a charge of +1 it or the atoms near it can rearrange, but the best such structure that was found misses being stable by 0.71 eV where it comes nearest: it has 1 S at 1.80 Å, 1 As at 1.92 Å, 1 Cu at 2.11 Å and 1 Hg at 2.33 Å, where S had 1 As at 2.30 Å, 1 Cu at 2.36 Å and 2 Hg at 2.59 Å (of which 1 Hg is now 3.90 Å away), and lies 1.0 Å off the site.", "These energies put the crystal 29 meV per atom above its competing phases of other formulas, which is within the functional's error, so it is taken as level with them, which narrows the chemical potentials' range or fixes them."]}, "run_times": {"this_property": ["Our DFT code, HSE06 single point with band energies (25 atoms, 28 k-points, bands at 2 k-points): 4.8 min on 16 vCPUs (AMD EPYC).", "Our DFT code, r²SCAN single point with band energies (25 atoms, 54 k-points, bands at 4 k-points): 15 s on 16 vCPUs (AMD EPYC).", "Our DFT code, r²SCAN DFPT permittivity and Born charges with their ground state (25 atoms, 3×3×3 k-mesh): 11 min on 16 vCPUs (AMD EPYC).", "Our DFT code, r²SCAN DFPT Γ-point phonons with their ground state (25 atoms, 3×3×3 k-mesh): 2.9 min on 16 vCPUs (AMD EPYC).", "pydefect, finite-size charge corrections, 11 runs: 2 to 3 s each on 4 vCPUs (AMD EPYC), summing to 25 s.", "Its runs, timed or not, include those on the perfect crystal, and any on an element, but not those behind its hull of competing phases."]}}